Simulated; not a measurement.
{"formula": "C18H15F4IrNO", "space_group": "P-1", "property": "Bader charges", "method": {"name": "r²SCAN+rVV10, with Bader's analysis of the density", "program": "our DFT code", "known_error": "In our tests on over 100 crystals, our DFT code's and VASP's mean charges of an element differed by 0.01 e in the median, and by about 0.3 e at most, in perchlorates, where our DFT code's match a calculation with all the electrons."}, "notes": ["Sites are numbered by element in the order of the structure's list, and are given only where an element's atoms differ by 0.05 e or more.", "A Bader charge is not an oxidation state: in a salt it's usually smaller, and in an alloy it also counts how the atoms share the space.", "Our own script averages the atoms' charges, and gives any maximum of the density on a bond between two like atoms of a non-metal or metalloid to those atoms.", "The values leave out spin–orbit coupling.", "The remaining notes are on the crystal's structure and ground state.", "In a crystal of molecules, the gap in r²SCAN+rVV10 was typically 35 to 45% narrower than by G₀W₀ in our tests."], "structure": {"cell": {"a": 8.346, "b": 9.286, "c": 11.686, "alpha": 72.51, "beta": 76.7, "gamma": 64.46}, "sites": [["N", "2i", 0.1314, 0.281, 0.4702], ["H", "2i", -0.0071, 0.9805, 0.2521], ["H", "2i", 0.0305, 0.8064, 0.927], ["H", "2i", 0.0391, 0.9446, 0.6186], ["H", "2i", 0.0416, 0.3554, 0.0024], ["H", "2i", 0.0991, 0.6397, 0.8596], ["H", "2i", 0.1248, 0.859, 0.3711], ["H", "2i", 0.2378, 0.504, 0.0956], ["H", "2i", 0.2975, 0.4163, 0.9696], ["H", "2i", 0.3224, 0.951, 0.6917], ["H", "2i", 0.3535, 0.9614, 0.4962], ["H", "2i", 0.3874, 0.7968, 0.4352], ["H", "2i", 0.342, 0.7906, 0.8219], ["H", "2i", 0.4642, 0.3953, 0.0505], ["H", "2i", 0.4363, 0.1388, 0.5803], ["H", "2i", 0.4682, 0.7484, 0.6832], ["Ir", "2i", 0.4227, 0.9763, 0.1227], ["C", "2i", 0.0133, 0.2798, 0.0894], ["C", "2i", 0.031, 0.3827, 0.4058], ["C", "2i", 0.0618, 0.9839, 0.3193], ["C", "2i", 0.0665, 0.3515, 0.7394], ["C", "2i", 0.0937, 0.4925, 0.6707], ["C", "2i", 0.1719, 0.1954, 0.1574], ["C", "2i", 0.1934, 0.0607, 0.2625], ["C", "2i", 0.195, 0.2262, 0.8087], ["C", "2i", 0.2546, 0.5002, 0.6778], ["C", "2i", 0.3162, 0.2465, 0.1426], ["C", "2i", 0.3307, 0.3977, 0.0592], ["C", "2i", 0.3365, 0.865, 0.0643], ["C", "2i", 0.3546, 0.025, 0.3077], ["C", "2i", 0.3594, 0.2282, 0.8151], ["C", "2i", 0.3801, 0.3734, 0.7479], ["C", "2i", 0.4198, 0.9034, 0.4201], ["C", "2i", 0.4161, 0.8368, 0.7404], ["C", "2i", 0.4328, 0.1392, 0.232], ["O", "2i", 0.2672, 0.798, 0.0372], ["F", "2i", 0.0853, 0.6615, 0.2634], ["F", "2i", 0.1543, 0.0965, 0.8708], ["F", "2i", 0.2873, 0.6327, 0.6136], ["F", "2i", 0.4683, 0.6064, 0.2553]], "relaxed_in": "r²SCAN+rVV10", "starting_structure": "a measured one from the Crystallography Open Database"}, "values": {"mean_charges_e": {"N": -1.25, "H": 0.04, "Ir": 0.6, "C": 0.22, "O": -1.21, "F": -0.68}, "charges_of_unlike_sites_e": {"C1": 0.0, "C2": 0.95, "C3": 0.01, "C4": 0.61, "C5": 0.17, "C6": -0.12, "C7": -0.08, "C8": 0.56, "C9": 0.58, "C10": -0.08, "C11": 0.0, "C12": 1.01, "C13": -0.09, "C14": -0.01, "C15": 0.55, "C16": 0.0, "C17": 0.01, "C18": -0.12}, "mean_basin_volumes_Å3": {"N": 22.7, "H": 6.4, "Ir": 17.4, "C": 8.9, "O": 17.6, "F": 15.2}}, "ground_state": {"method": "r²SCAN+rVV10", "program": "our DFT code", "energy_above_hull_meV_per_atom": 295, "magnetic_order": "none"}, "notes_on_the_results": {"notes": ["The basins leave out 3% of the cell, where the density is under 0.001 electrons per bohr³."]}, "run_times": {"this_property": ["Our DFT code, r²SCAN+rVV10 single point with Bader charges (80 atoms, 60 k-points): 99 s on 16 vCPUs (Intel Xeon)."]}}